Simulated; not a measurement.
{"formula": "Ba3Ag3In", "space_group": "Cmcm", "property": "plasma frequency and Fermi velocity", "method": {"name": "r²SCAN", "program": "The DFT code and BoltzTraP2 26.3.1", "known_error": "In our tests on 28 metals, its plasma frequencies missed the measured ones by 13% in the median and were mostly too high, most of all in the magnets Fe and FeSn, at 1.7 and 2.6 times the measured."}, "notes": ["BoltzTraP2 interpolated the bands from 592 irreducible k-points. The sums over the Fermi surface are at 300 K, without spin–orbit coupling. The plasma frequency is Drude's, unscreened. All electrons are taken to have one mean free path λ, which isn't calculated. Correlations that make electrons heavier are left out."], "values": {"plasma_frequency_eV": 2.23, "rms_fermi_velocity_1e5_m_per_s": 2.99, "resistivity_times_mean_free_path_1e-16_ohm_m2": 32.1, "lowest_plasma_frequency_eV": 1.72, "highest_plasma_frequency_eV": 2.74, "resistivity_times_mean_free_path_along_best_axis_1e-16_ohm_m2": 22.2, "resistivity_times_mean_free_path_along_worst_axis_1e-16_ohm_m2": 53.1}, "structure": {"cell": {"a": 4.864, "b": 12.031, "c": 15.789}, "sites": [["Ba", "4c", 0, -0.0023, 0.25], ["Ba", "8f", 0, 0.2834, 0.0998], ["Ag", "4c", 0, 0.6952, 0.25], ["Ag", "8f", 0, 0.4301, 0.5921], ["In", "4a", 0, 0, 0]], "relaxed_in": "r²SCAN", "starting_structure": "a calculated one from the Alexandria database"}, "ground_state": {"method": "r²SCAN", "program": "dft", "energy_above_hull_meV_per_atom": 32, "magnetic_order": "none"}, "notes_on_the_results": {"notes": ["The plasma frequency is 2.74 eV along a, 2.12 along c and 1.72 along b, with a root mean square of 2.23. On their own k-mesh, these sums have 0.71 states per eV and atom at the Fermi level.", "The resistivity times λ is 22.2 × 10⁻¹⁶ Ω m² along a, 33.9 along c and 53.1 along b, with a harmonic mean of 32.1."]}, "run_times": {"this_property": ["r²SCAN single point with band energies, 7 runs (14 atoms, 120 k-points): from 15 s (bands at 42 k-points) to 75 s (bands at 320 k-points) on 16 vCPUs (AMD EPYC), summing to 4.7 min.", "BoltzTraP2, band interpolation and Boltzmann transport, 4 runs (14 atoms, 8 bands): from 2 s (42 irreducible k-points) to 4 s (592 irreducible k-points) on 4 vCPUs (AMD EPYC), summing to 12 s.", "Together these used 76 vCPU-minutes."]}}